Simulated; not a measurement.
{"material": "amorphous Ga₀.₉Si₀.₁O₁.₁₃N₀.₂₈ on GaN", "family": "amorphous insulators on GaN and silicon carbide", "design": {"channel": "GaN", "host": "Ga", "guest": "Si", "share": 0.1, "nitrogen": 0.2}, "what": "one cell of amorphous Ga₀.₉Si₀.₁O₁.₁₃N₀.₂₈", "formula": "Ga47N15O58Si5", "method": "Quenched from the melt with the learned potential PET-MAD, which also gave the vibrations, and relaxed with its cell in r²SCAN (our DFT code). The gap with vibrations is from one snapshot, so its difference from the gap at rest is noisy. A gap is at Γ. It passes over one filled level for every 20 anions, and up to as many empty ones that are spread over fewer than ten atoms. The optical permittivity is from r²SCAN in VASP.", "check_against_measurements": {"summary": "Barriers for holes were compared with 18 photoemission values from three groups, mostly of simple oxides on GaN. A change of insulator within one group's values was 0.63 eV off, against 1.03 eV for predicting no change, but among the metal oxides alone it was hardly better than predicting no change. Barriers for electrons failed the same check (1.6 eV off, no better than no change), and oxynitrides, the interface's own dipole and the other properties are unchecked.", "properties": {"barrier for holes": {"bar": "missed, with an error in a change of 0.63 eV, where 0.5 was allowed and predicting no change gives 1.03", "least_change_taken_as_resolved": "0.65 eV"}}, "failed": {"barrier for electrons": "an error in a change of 1.63 eV, against a bar of 0.50 and 1.60 for predicting no change"}}, "caveats": ["By our own rule, a cell is partly crystallised if its cations' strongest Bragg peak is over half a perfect crystal's. Glassy ones have 0.15 to 0.4 of it, and some lie between.", "The hybrid's gaps of these glasses can miss those of real films by about 2 eV either way. Silica's is 9.9 eV against a measured 8.9 (Afanas'ev and Stesmans, 2000), and MgO's barriers on GaN are 2.3 eV for holes and 0.1 for electrons, against a measured 1.2 and 2.8 (Supardan and colleagues, 2019)."], "caution": "Some of these results are doubtful; see the notes after them.", "quench_ps": 14.7, "partly_crystallised": false, "density_g_cm3": 4.758, "optical_permittivity_zz": 3.684, "gap_ev": {"r2scan": 2.122, "hse06": 3.117, "dielectric_dependent_pbe0": 4.043, "dielectric_dependent_pbe0_with_vibrations": 3.969}, "cations": {"Ga": {"anions_around": 4.255, "median_bond_angstrom": 1.898}, "Si": {"anions_around": 4.0, "median_bond_angstrom": 1.672}}, "largest_force_left_ev_angstrom": 0.049, "structure_from_learned_potential": {"lattice_angstrom": [[11.682, 0.0, 0.0], [0.0, 11.682, 0.0], [0.0, 0.0, 11.682]], "sites_fractional": [["Si", 0.7029, 0.8336, 0.7001], ["O", 0.4177, 0.5297, 0.4369], ["Ga", 0.4746, 0.5642, 0.9625], ["O", 0.0159, 0.2192, 0.167], ["Ga", 0.3471, 0.82, 0.6813], ["O", 0.3471, 0.4923, 0.999], ["O", 0.6206, 0.7215, 0.3337], ["Ga", 0.5466, 0.3439, 0.2449], ["Ga", 0.8754, 0.8204, 0.8904], ["O", 0.0637, 0.589, 0.7717], ["O", 0.6022, 0.2987, 0.7757], ["O", 0.4478, 0.6331, 0.8211], ["Ga", 0.3875, 0.7834, 0.1527], ["Ga", 0.9037, 0.4989, 0.315], ["O", 0.3163, 0.314, 0.7363], ["Ga", 0.2413, 0.5568, 0.0872], ["O", 0.1318, 0.6642, 0.0413], ["Si", 0.6761, 0.608, 0.2774], ["O", 0.1936, 0.6662, 0.5964], ["Ga", 0.984, 0.9486, 0.366], ["O", 0.2585, 0.7645, 0.8024], ["O", 0.5738, 0.4905, 0.6274], ["O", 0.6675, 0.8722, 0.5746], ["Ga", 0.0229, 0.3814, 0.1509], ["N", 0.0021, 0.4719, 0.015], ["O", 0.6018, 0.3426, 0.3972], ["Ga", 0.4476, 0.2491, 0.7896], ["O", 0.2105, 0.4111, 0.566], ["N", 0.8111, 0.2119, 0.3268], ["O", 0.6632, 0.9236, 0.7959], ["O", 0.6879, 0.9838, 0.3356], ["Ga", 0.7166, 0.5961, 0.8301], ["Ga", 0.2774, 0.0012, 0.9848], ["O", 0.4706, 0.0376, 0.4309], ["O", 0.2919, 0.8355, 0.0202], ["O", 0.2956, 0.769, 0.4134], ["Ga", 0.5183, 0.6215, 0.681], ["Ga", 0.0829, 0.0059, 0.8474], ["O", 0.4423, 0.8739, 0.7998], ["N", 0.2317, 0.28, 0.3462], ["Ga", 0.9708, 0.2296, 0.3297], ["O", 0.623, 0.3412, 0.1072], ["Ga", 0.1101, 0.5338, 0.6332], ["Si", 0.2051, 0.1509, 0.4111], ["N", 0.9199, 0.9905, 0.2133], ["O", 0.0676, 0.1137, 0.3889], ["Ga", 0.5144, 0.4232, 0.5041], ["N", 0.2835, 0.9234, 0.5779], ["Ga", 0.6253, 0.3459, 0.9342], ["O", 0.5642, 0.523, 0.2533], ["Ga", 0.9312, 0.1751, 0.8109], ["O", 0.2927, 0.2319, 0.1146], ["Ga", 0.3602, 0.917, 0.4247], ["Ga", 0.7278, 0.0663, 0.9495], ["O", 0.8319, 0.9476, 0.9731], ["O", 0.5742, 0.0804, 0.9369], ["O", 0.6172, 0.5073, 0.9193], ["O", 0.7883, 0.3155, 0.5947], ["O", 0.9429, 0.7705, 0.0565], ["N", 0.2341, 0.17, 0.5583], ["O", 0.1282, 0.9727, 0.0603], ["Ga", 0.7272, 0.9944, 0.4932], ["Ga", 0.1591, 0.8221, 0.5157], ["O", 0.3938, 0.3981, 0.2343], ["O", 0.7332, 0.6327, 0.1522], ["O", 0.0412, 0.8423, 0.8744], ["Ga", 0.3157, 0.6354, 0.496], ["Ga", 0.4088, 0.5538, 0.2799], ["O", 0.2744, 0.0473, 0.3414], ["N", 0.0125, 0.3844, 0.3383], ["O", 0.6603, 0.6974, 0.7178], ["Ga", 0.6543, 0.727, 0.0541], ["Ga", 0.6025, 0.8642, 0.2778], ["O", 0.1845, 0.425, 0.168], ["Ga", 0.3908, 0.766, 0.903], ["Ga", 0.1518, 0.4125, 0.4081], ["Ga", 0.1127, 0.7338, 0.7585], ["N", 0.6598, 0.138, 0.5519], ["O", 0.5029, 0.1833, 0.2137], ["O", 0.7639, 0.1371, 0.0953], ["O", 0.9588, 0.3246, 0.7781], ["Si", 0.2742, 0.3229, 0.2135], ["O", 0.8289, 0.5012, 0.7854], ["N", 0.0799, 0.8222, 0.3757], ["Ga", 0.888, 0.4175, 0.6589], ["Ga", 0.1475, 0.6892, 0.3081], ["O", 0.9827, 0.4842, 0.5607], ["Ga", 0.4399, 0.1897, 0.062], ["Ga", 0.2813, 0.0593, 0.6758], ["O", 0.7795, 0.1369, 0.808], ["N", 0.4934, 0.7174, 0.0345], ["O", 0.7855, 0.3256, 0.9565], ["Ga", 0.9086, 0.4192, 0.9031], ["O", 0.6899, 0.8616, 0.1363], ["N", 0.4472, 0.1051, 0.7054], ["N", 0.4439, 0.8918, 0.2623], ["O", 0.4248, 0.7099, 0.5965], ["N", 0.2355, 0.0352, 0.834], ["O", 0.8444, 0.8313, 0.7287], ["O", 0.1938, 0.564, 0.3985], ["O", 0.7685, 0.5519, 0.3642], ["Ga", 0.981, 0.6137, 0.0847], ["Ga", 0.4187, 0.0548, 0.2568], ["Ga", 0.7809, 0.0787, 0.247], ["O", 0.9912, 0.0526, 0.7258], ["Ga", 0.1185, 0.8169, 0.0225], ["N", 0.3007, 0.6538, 0.2086], ["O", 0.7599, 0.7124, 0.9285], ["O", 0.005, 0.6097, 0.2424], ["O", 0.3929, 0.0393, 0.0785], ["N", 0.8857, 0.9764, 0.4916], ["O", 0.4704, 0.2874, 0.9436], ["O", 0.8589, 0.4099, 0.1827], ["Ga", 0.9407, 0.9327, 0.6304], ["Ga", 0.496, 0.134, 0.55], ["O", 0.0634, 0.8369, 0.6456], ["Si", 0.2909, 0.2983, 0.6013], ["Ga", 0.7751, 0.2982, 0.1193], ["Ga", 0.7027, 0.2141, 0.6905], ["Ga", 0.5284, 0.0044, 0.8058], ["Ga", 0.8471, 0.8795, 0.1236], ["Ga", 0.7265, 0.2542, 0.4527], ["Ga", 0.0099, 0.0787, 0.0986], ["O", 0.0001, 0.1143, 0.9409], ["O", 0.4238, 0.2944, 0.5411]]}, "structure_after_r2scan": {"lattice_angstrom": [[11.915, 0.079, -0.009], [0.079, 11.677, -0.126], [-0.009, -0.126, 11.427]], "sites_fractional": [["Si", 0.704, 0.8347, 0.7013], ["O", 0.4109, 0.5272, 0.4402], ["Ga", 0.4736, 0.5644, 0.9585], ["O", 0.0135, 0.2172, 0.1649], ["Ga", 0.3464, 0.8255, 0.6827], ["O", 0.3452, 0.4964, 0.9859], ["O", 0.6232, 0.7242, 0.3386], ["Ga", 0.5438, 0.3404, 0.245], ["Ga", 0.879, 0.8119, 0.8921], ["O", 0.0643, 0.5952, 0.7779], ["O", 0.6035, 0.3003, 0.7775], ["O", 0.4507, 0.6371, 0.8169], ["Ga", 0.3877, 0.7791, 0.1562], ["Ga", 0.9023, 0.5012, 0.3131], ["O", 0.3205, 0.3201, 0.739], ["Ga", 0.2422, 0.5539, 0.0833], ["O", 0.1318, 0.6665, 0.0505], ["Si", 0.6731, 0.6065, 0.2807], ["O", 0.1912, 0.6633, 0.6011], ["Ga", 0.9824, 0.9488, 0.3636], ["O", 0.2605, 0.7685, 0.8041], ["O", 0.5744, 0.4941, 0.6272], ["O", 0.6699, 0.8757, 0.5741], ["Ga", 0.0256, 0.3798, 0.1493], ["N", 0.0101, 0.4694, 0.0109], ["O", 0.5996, 0.3406, 0.3985], ["Ga", 0.4506, 0.2566, 0.792], ["O", 0.2126, 0.4135, 0.5662], ["N", 0.8118, 0.2176, 0.3199], ["O", 0.6608, 0.926, 0.7997], ["O", 0.6854, 0.9882, 0.3343], ["Ga", 0.7126, 0.5933, 0.8264], ["Ga", 0.2735, 0.0045, 0.9902], ["O", 0.4681, 0.0393, 0.4328], ["O", 0.2925, 0.8353, 0.0238], ["O", 0.2902, 0.7699, 0.4143], ["Ga", 0.52, 0.6299, 0.6742], ["Ga", 0.0835, 0.004, 0.8421], ["O", 0.4418, 0.8779, 0.8029], ["N", 0.2301, 0.2792, 0.3411], ["Ga", 0.9712, 0.2318, 0.3295], ["O", 0.6295, 0.3405, 0.1134], ["Ga", 0.1111, 0.5302, 0.6396], ["Si", 0.2043, 0.1523, 0.4092], ["N", 0.9173, 0.9877, 0.2121], ["O", 0.0685, 0.1165, 0.3889], ["Ga", 0.511, 0.4236, 0.505], ["N", 0.284, 0.9285, 0.5784], ["Ga", 0.6293, 0.3478, 0.9409], ["O", 0.5615, 0.5234, 0.2603], ["Ga", 0.9266, 0.1703, 0.8131], ["O", 0.3009, 0.2274, 0.1066], ["Ga", 0.3622, 0.9166, 0.4248], ["Ga", 0.7261, 0.0604, 0.9476], ["O", 0.831, 0.9436, 0.9714], ["O", 0.5734, 0.0817, 0.9447], ["O", 0.6161, 0.5078, 0.9189], ["O", 0.7887, 0.3157, 0.5942], ["O", 0.9357, 0.764, 0.0507], ["N", 0.2353, 0.1744, 0.5588], ["O", 0.1293, 0.9717, 0.0668], ["Ga", 0.7277, 0.9966, 0.494], ["Ga", 0.1618, 0.8317, 0.5116], ["O", 0.3941, 0.395, 0.2318], ["O", 0.7254, 0.6275, 0.1516], ["O", 0.0441, 0.8427, 0.8751], ["Ga", 0.3094, 0.6357, 0.4967], ["Ga", 0.4078, 0.5515, 0.2795], ["O", 0.2748, 0.0469, 0.34], ["N", 0.0129, 0.3868, 0.3353], ["O", 0.6605, 0.6999, 0.7137], ["Ga", 0.652, 0.7244, 0.0529], ["Ga", 0.6021, 0.8649, 0.2796], ["O", 0.1881, 0.4221, 0.1626], ["Ga", 0.3934, 0.7683, 0.9046], ["Ga", 0.1512, 0.4135, 0.4048], ["Ga", 0.1191, 0.7353, 0.7531], ["N", 0.6592, 0.141, 0.5501], ["O", 0.5048, 0.1795, 0.2143], ["O", 0.7627, 0.1345, 0.0941], ["O", 0.9543, 0.3187, 0.7803], ["Si", 0.277, 0.3198, 0.2072], ["O", 0.8286, 0.5002, 0.7874], ["N", 0.0789, 0.8242, 0.3726], ["Ga", 0.8903, 0.4133, 0.6606], ["Ga", 0.1432, 0.6877, 0.3047], ["O", 0.9873, 0.4773, 0.5655], ["Ga", 0.4507, 0.1794, 0.0571], ["Ga", 0.2837, 0.0657, 0.6789], ["O", 0.7776, 0.1334, 0.8076], ["N", 0.4932, 0.7164, 0.0358], ["O", 0.7867, 0.325, 0.9609], ["Ga", 0.9044, 0.4167, 0.9087], ["O", 0.6894, 0.8597, 0.1365], ["N", 0.4468, 0.1089, 0.7088], ["N", 0.4446, 0.8891, 0.2668], ["O", 0.4219, 0.715, 0.5926], ["N", 0.2326, 0.0374, 0.8366], ["O", 0.8432, 0.8312, 0.7284], ["O", 0.1912, 0.5645, 0.3955], ["O", 0.7668, 0.5493, 0.3656], ["Ga", 0.9844, 0.6124, 0.0816], ["Ga", 0.4185, 0.0533, 0.2569], ["Ga", 0.7811, 0.0771, 0.2463], ["O", 0.9894, 0.0508, 0.7221], ["Ga", 0.1283, 0.8168, 0.0186], ["N", 0.3023, 0.6505, 0.2076], ["O", 0.7549, 0.7124, 0.9248], ["O", 0.0013, 0.6125, 0.244], ["O", 0.395, 0.033, 0.0789], ["N", 0.8829, 0.9762, 0.4894], ["O", 0.4761, 0.2906, 0.9496], ["O", 0.8626, 0.4148, 0.1763], ["Ga", 0.9379, 0.9282, 0.6288], ["Ga", 0.4981, 0.1377, 0.5517], ["O", 0.0654, 0.8407, 0.6428], ["Si", 0.2926, 0.3016, 0.6017], ["Ga", 0.7785, 0.2952, 0.1302], ["Ga", 0.7044, 0.2165, 0.6913], ["Ga", 0.5262, 0.0068, 0.8085], ["Ga", 0.8436, 0.8754, 0.1221], ["Ga", 0.7255, 0.256, 0.4506], ["Ga", 0.0069, 0.0735, 0.0991], ["O", 0.9984, 0.1085, 0.941], ["O", 0.4232, 0.2955, 0.5403]]}, "notes_on_the_results": {"known_limit": "Against 12 measured cases on GaN and SiC, ten of this method's conduction edges were within about 0.8 eV, as often high as low. MgO's was about 3 eV too low, and that of an oxide of Al and Ti 1.5 eV too high. So a change in the barrier for electrons between insulators was no better than predicting none. "}, "run_times": ["r²SCAN and HSE06 on the channel's crystal in our DFT code (4 atoms): 11 s on 16 vCPUs (Intel Xeon).", "melt, quench and vibrations of the glass with PET-MAD, 6 runs (125 atoms): 1,609 to 3,774 s each on 4 vCPUs (AMD EPYC, Intel Xeon).", "r²SCAN relaxation of the glass in our DFT code, 6 runs (125 atoms): 182 to 498 s each on 16 vCPUs (AMD EPYC, Intel Xeon).", "levels of the glass in our DFT code, once with HSE06 and twice with dielectric-dependent PBE0, 6 runs (125 atoms): 555 to 906 s each on 16 vCPUs (AMD EPYC, Intel Xeon).", "melt and quench of the insulator on the channel with PET-MAD, 10 runs (316 atoms): 1,056 to 1,974 s each on 16 vCPUs (AMD EPYC, Intel Xeon).", "r²SCAN relaxation of the stack in our DFT code, 10 runs (406 atoms): 410 to 877 s each on 16 vCPUs (AMD EPYC, Intel Xeon)."]}